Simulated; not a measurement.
{"material": "amorphous Co₆₅Hf₁₈Nb₁₀Ta₇", "nominal_atomic_percent": {"Co": 65.0, "Hf": 18.0, "Nb": 10.0, "Ta": 7.0}, "how_its_cells_were_made": "The learned potential PET-OMat-S 1.0 cooled 4 melts of about 100 atoms (starting temperature 1900 to 2100 K) at 15 to 17 K/ps, with its pressure corrected to DFT's, to 45% of their starting temperature, and then to 300 K in a few ps. VASP, in r²SCAN at one k-point, with collinear spin from a ferromagnetic start, then relaxed each glass's atoms and volume at 0 K. So fast a quench leaves more disorder than a real glass has, and the composition may really crystallise or unmix.", "cell": "Number 3 of 4. One cell's values scatter about the glass's.", "atoms_in_the_cell": {"Co": 65, "Hf": 18, "Nb": 10, "Ta": 7}, "structure": {"method": "A learned potential's quench, relaxed in r²SCAN by VASP.", "cubic_cell_side_angstrom": 11.114, "positions_angstrom": {"Co": [[3.12, 9.51, 9.13], [8.75, 1.96, 3.37], [4.43, 0.33, 8.87], [3.32, 8.06, 5.06], [1.31, 4.79, 3.71], [4.43, 9.66, 0.24], [7.74, 8.22, 2.57], [10.93, 7.43, 0.51], [10.0, 2.13, 5.9], [1.05, 8.53, 5.79], [2.89, 4.47, 7.57], [8.33, 2.13, 9.63], [2.54, 5.5, 9.72], [4.51, 10.03, 4.56], [5.18, 3.72, 6.79], [9.72, 9.35, 6.82], [2.89, 1.03, 5.06], [4.88, 2.38, 4.83], [3.74, 1.89, 7.17], [10.65, 6.26, 4.55], [4.24, 7.38, 9.98], [2.92, 9.66, 2.22], [6.58, 0.87, 3.75], [9.35, 3.87, 11.09], [7.4, 3.83, 7.9], [5.51, 8.49, 6.35], [8.62, 0.27, 5.32], [8.94, 0.01, 10.74], [6.93, 6.89, 9.77], [9.91, 7.47, 2.55], [3.89, 7.54, 2.05], [9.23, 4.49, 6.39], [4.3, 6.04, 6.17], [6.23, 5.63, 2.17], [7.57, 9.97, 6.96], [7.3, 0.0, 8.96], [4.24, 2.59, 0.88], [1.51, 3.13, 9.6], [0.3, 11.07, 5.91], [6.01, 2.12, 8.58], [10.13, 3.23, 8.38], [8.07, 7.91, 5.32], [5.72, 9.79, 2.29], [3.3, 3.03, 3.14], [7.79, 7.7, 7.63], [8.03, 1.68, 7.27], [7.18, 9.55, 0.09], [0.69, 5.01, 8.07], [5.83, 4.75, 4.57], [1.74, 10.3, 4.12], [0.34, 7.23, 9.32], [8.33, 3.97, 2.13], [10.45, 0.46, 3.67], [2.95, 3.67, 5.45], [1.66, 1.07, 2.16], [0.12, 10.07, 10.33], [1.89, 6.12, 5.68], [1.72, 0.48, 8.75], [10.57, 2.49, 1.83], [1.82, 5.79, 1.32], [8.36, 1.87, 0.97], [6.98, 9.77, 4.51], [9.34, 9.04, 0.84], [9.85, 3.88, 4.16], [0.38, 4.35, 5.9]], "Hf": [[6.0, 0.76, 0.03], [6.75, 3.87, 10.7], [10.06, 9.18, 4.35], [2.18, 8.09, 11.11], [3.64, 5.46, 3.57], [0.25, 10.22, 1.69], [5.69, 7.56, 3.98], [5.77, 0.46, 6.4], [0.9, 2.35, 4.12], [8.46, 6.32, 0.66], [4.19, 5.22, 0.53], [9.1, 8.67, 9.43], [10.42, 6.93, 6.93], [1.41, 7.57, 3.22], [2.63, 0.35, 11.03], [1.2, 2.2, 7.16], [4.18, 0.7, 2.72], [5.72, 9.11, 8.91]], "Nb": [[8.75, 5.42, 8.91], [1.86, 3.32, 1.04], [8.2, 5.8, 3.85], [7.45, 2.98, 5.26], [6.0, 3.15, 2.53], [10.91, 1.65, 10.55], [6.91, 5.91, 6.45], [3.88, 2.9, 9.61], [5.89, 7.65, 0.72], [5.11, 5.57, 8.69]], "Ta": [[9.87, 0.4, 8.09], [3.0, 10.23, 6.66], [0.17, 5.08, 10.47], [2.66, 7.28, 7.87], [8.18, 10.75, 2.26], [0.73, 9.38, 8.16], [10.66, 5.1, 2.15]]}}, "density": {"method": "The volume that VASP's r²SCAN gave after the learned potential's quench.", "known_error": "Against 31 measured amorphous metals it was 3% high on average, and its root-mean-square error in a change was 9%.", "g_per_cm3": 11.2}}